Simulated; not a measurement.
{"formula": "Hf4In3", "space_group": "P6/mmm", "property": "plasma frequency and Fermi velocity", "method": {"name": "r²SCAN", "program": "The DFT code and BoltzTraP2 26.3.1", "known_error": "In our tests on 28 metals, its plasma frequencies missed the measured ones by 13% in the median and were mostly too high, most of all in the magnets Fe and FeSn, at 1.7 and 2.6 times the measured."}, "notes": ["BoltzTraP2 interpolated the bands from 133 irreducible k-points. The sums over the Fermi surface are at 300 K, without spin–orbit coupling. The plasma frequency is Drude's, unscreened. All electrons are taken to have one mean free path λ, which isn't calculated. Correlations that make electrons heavier are left out."], "values": {"plasma_frequency_eV": 3.53, "rms_fermi_velocity_1e5_m_per_s": 6.1, "resistivity_times_mean_free_path_1e-16_ohm_m2": 25.2, "lowest_plasma_frequency_eV": 2.57, "highest_plasma_frequency_eV": 4.93, "resistivity_times_mean_free_path_along_best_axis_1e-16_ohm_m2": 13.0, "resistivity_times_mean_free_path_along_worst_axis_1e-16_ohm_m2": 47.3}, "structure": {"cell": {"a": 5.62, "c": 5.507}, "sites": [["Hf", "2c", "1/3", "2/3", 0], ["Hf", "2e", 0, 0, 0.2364], ["In", "3g", 0.5, 0, 0.5]], "relaxed_in": "r²SCAN", "starting_structure": "a calculated one from the Alexandria database"}, "ground_state": {"method": "r²SCAN", "program": "dft", "energy_above_hull_meV_per_atom": 22, "magnetic_order": "none"}, "notes_on_the_results": {"notes": ["The plasma frequency is 2.57 eV in the ab plane and 4.93 along c, with a root mean square of 3.53. On their own k-mesh, these sums have 0.28 states per eV and atom at the Fermi level.", "The resistivity times λ is 47.3 × 10⁻¹⁶ Ω m² in the ab plane and 13.0 along c, with a harmonic mean of 25.2."]}, "run_times": {"this_property": ["r²SCAN single point with band energies, 2 runs (7 atoms, 7×7×7 k-mesh): 15 s (bands at 60 k-points) and 22 s (bands at 133 k-points) on 4 vCPUs (AMD EPYC).", "r²SCAN single point with band energies (7 atoms, 7×7×7 k-mesh, bands at 320 k-points): 16 s on 16 vCPUs (AMD EPYC).", "BoltzTraP2, band interpolation and Boltzmann transport, 2 runs (7 atoms, 5 bands): 8 s (60 irreducible k-points) and 8 s (133 irreducible k-points) on 4 vCPUs (AMD EPYC).", "Together these used 7.8 vCPU-minutes."]}}